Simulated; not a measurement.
{"fragment": "C2", "formula": "C2", "covered_by": "Si*, 15 in the cell, or 13.0 a nm²", "face": "NiSi(111)", "about": "Part of a network of reactions for the thermal atomic layer deposition of NiSi on itself. The slab was cut from the crystal at rev-vdW-DF2's lattice (a = 5.156, b = 3.364, c = 5.600 Å), and is 8.2 Å thick, with its lowest 57% of atoms held and Ni and Si outermost. In rev-vdW-DF2 it had the lowest surface energy, by only 1 to 3%, of 39 endings of 9 low-index faces that aren't polar, each in its smallest cell, at chemical potentials midway between those of the film's equilibria with its two neighbouring solids. In rev-vdW-DF2's tests of this slab with Cl, CO and an adatom, a finer k-mesh than the energies' moved an energy of adsorption by up to 0.01 eV (0.8%), a wider cell (where the site was the same) by 0.009 eV (0.7%), and more held layers by 0.03 eV (2.3%), where the percentages are of those energies' mean size.", "method": "Plane-wave PAW DFT in our DFT code. rev-vdW-DF2 made the structures and vibrations, from starts that learned potentials proposed, and r²SCAN+rVV10, optB88-vdW and RPBE are single points on those structures. optB88-vdW is close kin to rev-vdW-DF2, so their agreement shows little. RPBE has no dispersion, so it binds large fragments too weakly, to the slab and to each other. A star marks what is adsorbed. Energies are electronic, with no zero-point energy unless they say so. PET-MAD ran with D3 dispersion. The slab is Ni42Si48, with its lowest 51 atoms held, in a cell of 1.16 nm² by 25 Å, with a dipole correction. Its k-mesh is 2×2 shifted for structures and 3×3 shifted for energies, which are extrapolated from a Gaussian smearing of 0.2 eV. Each energy had a search for lower electronic states. rev-vdW-DF2's also tested for a magnet, and the other methods have spin only where it found one. In a bond or a structure the slab's atoms are marked (s) and the layer's (l), and z is from the slab's highest atom under the layer alone. Atoms count as bonded within 1.22 times the sum of their covalent radii plus 0.1 Å, and hollows of different stacking aren't told apart. Wavenumbers are with the slab held still, so by the reduced mass the stretch of a bond to one of its atoms is too low, by up to about half where that atom is much the lighter. The layer is held still too, so the stretch of a heavy atom's bond to one of its light atoms can be several times too low. The layer serves as the surface. Its atoms stay near their places in the lowest arrangement found in which all touch the slab, and none of the slab's moves by over about 1.8 Å. Each energy is taken against that layer alone. Whatever the equation names is added to the whole layer. Whether such a layer would form, or last at a process's temperature, isn't tested here.", "the_layer_alone_in_rev-vdW-DF2": {"copies_by_their_bonds": {"Si to 2 Si": 6, "Si to 2 Ni and 1 Si": 3, "Si to 1 Ni and 2 Si": 3, "Si to 1 Ni and 1 Si": 3}, "contacts_of_bonding_length_between_copies": {"Si–Si": 21}}, "known_errors": ["Against 9 binding energies of H, O and small molecules on Ru, Rh and Ir, derived from measurements, the mean absolute error was 0.33 eV (29% of the mean size) in rev-vdW-DF2, 0.49 (43%) in r²SCAN+rVV10, 0.33 (29%) in optB88-vdW and 0.29 (25%) in RPBE. In rev-vdW-DF2, all of them were too strong. RPBE's error is mostly that of NH₃ and two alkanes, which it binds too weakly or not at all. In rev-vdW-DF2, 7 differences between them of over 0.2 eV (0.61 on average) were 25% off, and 100% had the right sign. So rev-vdW-DF2 missed our pass mark (0.2 eV and 25%, with differences under 50% off and 85% right in sign). Trends between faces are barely tested. No measured case had a halogen, a precursor or a large ligand, or was on Mo or a compound.", "No measured case had B, Si, P, a bare cluster or a C–C scission, and the error in an energy of formation grows with each atom.", "That check is of clean faces. Among spectators only two values were checked, water's binding among O on Ru and CO's barrier to burning among O on Rh (with 0.44 of a layer, against the measured 0.5), and the mean absolute error was 0.18 eV (20% of the mean size) in rev-vdW-DF2, 0.33 (37%) in r²SCAN+rVV10, 0.18 (21%) in optB88-vdW and 0.27 (30%) in RPBE. These are too few for a pass.", "A lower arrangement may exist. A fragment that is no step's reactant has seldom had such a start.", "Of 161 random states and tops on covered faces, a search twice as long from another seed found one lower by over 0.1 eV for 29 (18%), by 1.12 eV at most, and only a higher one for 25. It found one for 1 of the 2 that had none.", "In 14 random cases with no spin in the narrower cells, VASP's r²SCAN+rVV10 gave the saddles' heights over their two ends within 0.008 eV of this program's on average (1.0% of their mean size), and 0.04 eV at worst."], "search": "The learned potential PET-MAD relaxed 40 starts, and then 16 changes to the lowest. Another learned potential relaxed the lowest again, with more starts. DFT relaxed 5 of the proposed structures.", "reaction": "2 CH4(g) → C2* + 4 H2(g)", "its_energy_eV": {"covered": {"rev-vdW-DF2": 4.21, "r²SCAN+rVV10": 4.61, "optB88-vdW": 4.11, "RPBE": 4.87, "range": "0.76 eV, 17% of their mean size (0.50 eV without RPBE)", "signs": "agree"}, "clean": {"rev-vdW-DF2": 3.58, "r²SCAN+rVV10": 3.79, "optB88-vdW": 3.57, "RPBE": 4.22}}, "rise_from_the_clean_face_eV": {"rev-vdW-DF2": 0.63, "r²SCAN+rVV10": 0.82, "optB88-vdW": 0.54, "RPBE": 0.66, "range": "0.28 eV, 42% of their mean size (0.28 eV without RPBE)", "signs": "agree"}, "in_rev-vdW-DF2": {"bonded": "C to 2 Si (×2)", "bonded_on_the_clean_face": "C to 1 Ni and 2 Si (×2)", "bonds_to_the_slab_Å": {"C1–Si(l)": [1.83, 1.9], "C2–Si(l)": [1.86, 1.92]}, "own_bonds_Å": {"C1–C2": 1.38}, "bader_charge_e": -2.71, "bader_charges_e": {"C1": -1.39, "C2": -1.32}, "work_function_eV": {"the_layer_alone": 4.43, "with_it": 4.34}, "wavenumbers_cm-1": "306 377 541 607 742 1318", "structure_Å": "C1 0.00 0.00 2.30; C2 -0.43 -1.31 2.29; Si(l) -1.53 1.02 1.82; Si(l) 1.57 0.87 1.92; Si(l) -2.33 -1.24 2.04; Si(l) 0.35 -2.90 1.73"}, "doubts": ["Some of these results are doubtful; see the notes after them."], "notes_on_the_results": {"doubts": ["C2* moves an atom of the slab or the layer by 0.99 Å, so it doesn't simply lie on the face as that was cut."]}, "run_times": ["a search for a fragment's layers with the learned potential PET-MAD (111 atoms): 1,681 s on 16 vCPUs (AMD EPYC).", "anneals by molecular dynamics, and relaxations with a learned potential, and not DFT (105 atoms): 44 s on one shared H100.", "relaxations with a learned potential, and not DFT, 2 runs (105 to 107 atoms): 4 s each on one shared H100.", "rev-vdW-DF2 relaxation of a slab in our DFT code, 9 runs (105 to 107 atoms): 53 to 266 s each on 16 vCPUs (AMD EPYC, Intel Xeon).", "rev-vdW-DF2 single point on a slab in our DFT code, with a search for lower electronic states, 3 runs (105 to 107 atoms): 82 to 1,407 s each on 16 vCPUs (AMD EPYC, Intel Xeon).", "a search for a fragment's poses with the learned potential PET-MAD (107 atoms): 161 s on 16 vCPUs (AMD EPYC).", "r²SCAN+rVV10 single point on a slab in our DFT code, with a search for lower electronic states, 2 runs (105 to 107 atoms): 137 to 636 s each on 16 vCPUs (AMD EPYC, Intel Xeon).", "optB88-vdW single point on a slab in our DFT code, with a search for lower electronic states, 2 runs (105 to 107 atoms): 40 to 63 s each on 16 vCPUs (AMD EPYC).", "RPBE single point on a slab in our DFT code, with a search for lower electronic states, 2 runs (105 to 107 atoms): 33 to 42 s each on 16 vCPUs (AMD EPYC).", "rev-vdW-DF2 force constants of an adsorbate by finite differences in our DFT code (107 atoms): 871 s on 16 vCPUs (Intel Xeon)."]}